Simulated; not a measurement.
{"formula": "Hg(ClO3)(OH)", "space_group": "Pbcm", "property": "Bader charges", "method": {"name": "r²SCAN+rVV10, with Bader's analysis of the density", "program": "our DFT code", "known_error": "In our tests on over 100 crystals, our DFT code's and VASP's mean charges of an element differed by 0.01 e in the median, and by about 0.3 e at most, in perchlorates, where our DFT code's match a calculation with all the electrons."}, "notes": ["Sites are numbered by element in the order of the structure's list, and are given only where an element's atoms differ by 0.05 e or more.", "A Bader charge is not an oxidation state: in a salt it's usually smaller, and in an alloy it also counts how the atoms share the space.", "Our own script averages the atoms' charges, and gives any maximum of the density on a bond between two like atoms of a non-metal or metalloid to those atoms.", "The values leave out spin–orbit coupling.", "The remaining notes are on the crystal's structure and ground state.", "The gap in r²SCAN+rVV10 is typically 20 to 30% too narrow, by our tests."], "values": {"mean_charges_e": {"Hg": 1.19, "H": 0.64, "Cl": 2.14, "O": -0.99}, "charges_of_unlike_sites_e": {"O1": -1.07, "O2": -0.96, "O3": -0.97}, "mean_basin_volumes_Å3": {"Hg": 19.7, "H": 1.6, "Cl": 11.5, "O": 15.2}}, "structure": {"cell": {"a": 4.641, "b": 11.287, "c": 7.166}, "sites": [["Hg", "4c", 0.0648, 0.25, 0], ["H", "4d", 0.0403, 0.5884, 0.25], ["Cl", "4d", 0.4965, 0.4412, 0.25], ["O", "4d", 0.0801, 0.1605, 0.25], ["O", "4d", 0.1701, 0.4468, 0.25], ["O", "8e", 0.4278, 0.6299, 0.5817]], "relaxed_in": "r²SCAN+rVV10", "starting_structure": "a measured one from the Crystallography Open Database"}, "ground_state": {"method": "r²SCAN+rVV10", "program": "our DFT code", "energy_above_hull_meV_per_atom": 131, "magnetic_order": "none"}, "run_times": {"this_property": ["Our DFT code, r²SCAN+rVV10 single point with Bader charges (28 atoms, 96 k-points): 16 s on 16 vCPUs (AMD EPYC)."]}}